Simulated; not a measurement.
{"formula": "C8H10O8", "space_group": "P2_1/c", "property": "orbital make-up of the electronic states", "method": {"name": "r²SCAN+rVV10, with Löwdin's projections of the states", "program": "our DFT code", "known_error": "In our tests on 61 crystals, our DFT code and VASP agreed within 0.05 eV on a centre and 1 point on a share nine times in ten, but another choice of orbitals often changes a share by 10 to 60% of itself, and typically moves a centre by 0.1 eV, or by 0.3 for an early metal's d and 0.7 for a metal's p."}, "notes": ["Our DFT code projects the states on free atoms' orbitals, made orthogonal by Löwdin's method, and our own script averages over energy, so counts and shares are approximate.", "A shell's centre is the mean energy of the middle 80% of its filled states, over all its element's atoms, and its marks are the means around their 10% and 90% points. Its count includes its share of the bonds, so a formally empty shell has one too.", "Energies are from the valence-band top, and states are counted down to −12 eV. A shell may have gaps between its marks, so its centre is a mean and needn't be a level. Weight in a distant band can pull a mark far out, and the centre too.", "The shares of the highest filled and the lowest empty state are means over any states that are degenerate with them. Those within 0.3 eV can differ, since a flatter band nearby can outweigh that state.", "The rest of the states lies in shells that aren't named, such as most elements' outer s, or in no orbital, as between the atoms.", "The remaining notes are on the crystal's structure and ground state.", "In a crystal of molecules, the gap in r²SCAN+rVV10 was typically 35 to 45% narrower than by G₀W₀ in our tests."], "caution": "Some of these results are doubtful; see the notes after them.", "values": {"filled_shells": {"C 2p": {"electrons_per_atom": 2.4, "centre_eV": -5.58, "lower_mark_eV": -9.8, "upper_mark_eV": -1.3}, "H 1s": {"electrons_per_atom": 0.4, "centre_eV": -7.69, "lower_mark_eV": -10.6, "upper_mark_eV": -4.4}, "O 2p": {"electrons_per_atom": 4.7, "centre_eV": -4.84, "lower_mark_eV": -9.1, "upper_mark_eV": -2.0}}, "shares_within_0.3_eV_of_the_valence_band_top_percent": {"C 2p": 63, "O 2p": 36, "the rest": 1}, "shares_within_0.3_eV_of_the_conduction_band_bottom_percent": {"C 2p": 72, "O 2p": 24, "the rest": 4}, "shares_of_the_highest_filled_state_percent": {"C 2p": 64, "O 2p": 35, "the rest": 1}, "shares_of_the_lowest_empty_state_percent": {"C 2p": 71, "O 2p": 25, "the rest": 4}}, "structure": {"cell": {"a": 5.125, "b": 17.166, "c": 5.217, "beta": 105.05}, "sites": [["C", "4e", -0.0019, 0.0773, 0.4128], ["C", "4e", 0.148, 0.5558, 0.9033], ["C", "4e", 0.1439, 0.0213, 0.3179], ["C", "4e", 0.3057, 0.6148, 0.8042], ["H", "4e", 0.1079, 0.683, 0.08], ["H", "4e", 0.2575, 0.0371, 0.1773], ["H", "4e", 0.2082, 0.1892, 0.1313], ["H", "4e", 0.4351, 0.2435, 0.0771], ["H", "4e", 0.5399, 0.636, 0.5778], ["O", "4e", 0.0021, 0.1514, 0.3275], ["O", "4e", 0.3087, 0.6841, 0.8765], ["O", "4e", 0.3133, 0.2005, 0.0041], ["O", "4e", 0.4398, 0.5899, 0.6406]], "relaxed_in": "r²SCAN+rVV10", "starting_structure": "a measured one from the Crystallography Open Database"}, "ground_state": {"method": "r²SCAN+rVV10", "program": "our DFT code", "energy_above_hull_meV_per_atom": 106, "magnetic_order": "none"}, "notes_on_the_results": {"notes": ["What a shell has below the lowest energy that is counted, as in the 2s bands of N, O and F, is left out, so its count can be short. That limit may run through a band here, so the marks and centres of H 1s may depend on it.", "The remaining notes are on the crystal's structure and ground state.", "Its volume ends 9% smaller than in the measured structure from which it began. The calculation leaves out thermal and zero-point expansion."]}, "run_times": {"this_property": ["Our DFT code, r²SCAN+rVV10 single point with density of states (52 atoms, 75 k-points, 484-point k-mesh for the density of states): 2.4 min on 16 vCPUs (Intel Xeon)."]}}